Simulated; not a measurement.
{"formula": "SrAuSbSe3", "space_group": "P2_1/m", "property": "electric field gradients and quadrupole couplings", "method": {"name": "r²SCAN+rVV10", "program": "dft", "known_error": "These runs use's own PAW data, which differ from the ground state's."}, "notes": ["The gradients are for atoms at rest. Vzz is the tensor's principal value of largest size. A coupling is the size of eQVzz/h, for the isotope's tabulated quadrupole moment Q (Stone, IAEA, INDC(NDS)-0833, 2021). A site's number counts its element's sites in the structure's order.", "Spin–orbit coupling is left out, which can move the gradients at and beside Au and Sb. In our tests it moved some heavy elements' by next to nothing, and Bi's in Bi₂Se₃ by over half."], "caution": "Some of these results are doubtful; see the notes after them.", "structure": {"cell": {"a": 8.277, "b": 4.013, "c": 10.424, "beta": 118.37}, "sites": [["Sr", "2e", 0.2745, 0.25, 0.2517], ["Au", "2e", 0.1077, 0.25, 0.4987], ["Sb", "2e", 0.7431, 0.25, 0.1495], ["Se", "2e", 0.0658, 0.25, 0.903], ["Se", "2e", 0.5313, 0.25, 0.8651], ["Se", "2e", 0.6949, 0.25, 0.4983]], "relaxed_in": "r²SCAN+rVV10", "starting_structure": "a calculated one from the Alexandria database"}, "values": {"sites": {"Sr": {"Vzz_1e21_V_per_m2": -2.36, "asymmetry": 0.31, "isotope": "87Sr", "quadrupole_coupling_size_MHz": 17.4, "highest_NQR_line_MHz": 2.88}, "Au": {"Vzz_1e21_V_per_m2": 30.2, "asymmetry": 0.3, "Vzz_axis": "at 90° to its shortest bond (to Se)", "isotope": "197Au", "quadrupole_coupling_size_MHz": 400, "highest_NQR_line_MHz": 203}, "Sb": {"Vzz_1e21_V_per_m2": -14.6, "asymmetry": 0.14, "isotope": "121Sb", "quadrupole_coupling_size_MHz": 191, "highest_NQR_line_MHz": 57.1}, "Se1": {"Vzz_1e21_V_per_m2": -25.3, "asymmetry": 0.16}, "Se2": {"Vzz_1e21_V_per_m2": 23.0, "asymmetry": 0.3}, "Se3": {"Vzz_1e21_V_per_m2": -26.5, "asymmetry": 0.17}}}, "ground_state": {"method": "r²SCAN+rVV10", "program": "dft", "energy_above_hull_meV_per_atom": 64, "magnetic_order": "none"}, "notes_on_the_results": {"notes": ["By Löwdin's projections in the DFT code, Au's d orbitals hold 9.63 electrons, and dxy + dx²−y² − (dxz + dyz)/2 − dz² is −0.18, with z along the axis of Vzz. These counts move charge from anions to cations, so they compare only between sites with like neighbours, and to about 0.03 electron. A positive imbalance makes Vzz more positive, but uneven p orbitals, which aren't counted, often outweigh it.", "The gradient at Au is less sure than the known error says. Those of linear gold(I) were 11 to 38% too small, and those of square-planar gold(III) up to 1.9 mm/s off, most of all where the measured one is near zero.", "At Sr, Sb, Se1, Se2 and Se3, a coarser mesh of k-points may change the gradient by up to a quarter, or by 0.04 × 10²¹ V/m² where it is small.", "The remaining notes are on the crystal's structure and ground state.", "The crystal's relaxation moved far from the starting structure."]}, "run_times": {"this_property": ["r²SCAN+rVV10 single point with electric field gradients (12 atoms, 630 k-points): 45 s on 16 vCPUs (Intel Xeon).", "r²SCAN+rVV10 single point with electric field gradients on a coarser k-mesh as a check (12 atoms, 280 k-points): 1.7 min on 4 vCPUs (Intel Xeon).", "r²SCAN+rVV10 single point (12 atoms, 280 k-points): 26 s on 16 vCPUs (AMD EPYC).", "Together these used 26 vCPU-minutes."]}}